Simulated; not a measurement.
{"formula": "RuTeSe", "space_group": "P2_13", "property": "phonon spectrum", "method": {"name": "harmonic phonons by finite displacements in r²SCAN", "program": "The DFT code for the forces and phonopy 4.13 for the interpolation, with our own scripts for the force constants and sums", "known_error": "In our tests of r²SCAN on insulators without moments, the highest optical frequency at Γ, without any longitudinal shift, was typically 1.3% from the measured one (91 crystals) and the entropy at 298 K 1.2% (62), with nine in ten within about 6 and 4%, but one soft polar mode was 30% too low."}, "notes": ["The force constants are from frozen waves at 4 distinct wavevectors, on a superlattice that is at least 12 Å across.", "The LO–TO splitting is from Born charges and ε∞ found by perturbation theory with r²SCAN.", "The optical frequencies at Γ are without the shift of the longitudinal modes.", "The sums over the modes are given whether or not the crystal survives to each temperature, and leave out anharmonicity and thermal expansion.", "An instability between the calculated wavevectors could be missed, as could a weak one to a uniform strain.", "The Debye temperature is that of a Debye spectrum with the same mean frequency, and can lie far from the usual one, which rests on the sound waves.", "The dispersion's lines are in the reciprocal axes of the conventional cell, and run from Γ up to the wave that doubles the primitive cell. A point with * is interpolated, which is least sure for the lowest branches, and can make a real mode imaginary. At ζ = 0 the longitudinal modes have their shift for that direction.", "The values leave out spin–orbit coupling."], "caution": "The crystal's structure or ground state is in some doubt; see the notes after the results.", "values": {"has_imaginary_modes": false, "highest_frequency_cm-1": 278, "optical_frequencies_at_gamma_cm-1": [116, 119, 119, 119, 137, 137, 167, 167, 167, 180, 180, 182, 182, 182, 188, 201, 201, 201, 208, 208, 208, 211, 219, 219, 219, 226, 226, 230, 230, 230, 253, 253, 253], "highest_longitudinal_frequency_at_gamma_cm-1": 278, "frequencies_at_zone_boundary_cm-1": {"X": [75, 75, 78, 78, 134, 134, 139, 139, 143, 143, 153, 153, 168, 168, 171, 171, 187, 187, 205, 205, 207, 207, 210, 210, 214, 214, 223, 223, 231, 231, 237, 237, 241, 241, 257, 257], "M": [102, 102, 107, 107, 125, 125, 125, 125, 140, 140, 144, 144, 174, 174, 175, 175, 183, 183, 188, 188, 210, 210, 213, 213, 223, 223, 228, 228, 238, 238, 240, 240, 247, 247, 249, 249], "R": [116, 116, 116, 116, 129, 129, 129, 129, 134, 134, 134, 134, 173, 173, 173, 173, 191, 191, 191, 191, 205, 205, 205, 205, 232, 232, 232, 232, 234, 234, 234, 234, 254, 254, 254, 254]}, "dispersion_cm-1": {"(ζ, 0, 0)": {"ζ = 0": [0, 0, 0, 116, 119, 119, 119, 137, 137, 167, 167, 168, 180, 180, 182, 182, 185, 188, 201, 201, 201, 208, 208, 208, 211, 219, 219, 221, 226, 226, 230, 230, 230, 253, 253, 278], "ζ = 1/4*": [39, 40, 75, 107, 109, 125, 132, 134, 141, 153, 159, 164, 171, 177, 182, 185, 187, 189, 195, 197, 203, 205, 209, 213, 216, 220, 222, 223, 224, 228, 230, 235, 237, 248, 250, 272], "ζ = 1/2": [75, 75, 78, 78, 134, 134, 139, 139, 143, 143, 153, 153, 168, 168, 171, 171, 187, 187, 205, 205, 207, 207, 210, 210, 214, 214, 223, 223, 231, 231, 237, 237, 241, 241, 257, 257]}, "(ζ, ζ, 0)": {"ζ = 0": [0, 0, 0, 116, 119, 119, 119, 137, 137, 167, 167, 168, 180, 180, 182, 182, 185, 188, 201, 201, 201, 208, 208, 208, 211, 219, 219, 221, 226, 226, 230, 230, 230, 253, 253, 278], "ζ = 1/4*": [56, 69, 94, 109, 115, 120, 129, 135, 142, 148, 149, 156, 169, 175, 179, 183, 187, 190, 192, 202, 205, 207, 208, 212, 217, 221, 223, 226, 230, 231, 233, 235, 241, 246, 247, 269], "ζ = 1/2": [102, 102, 107, 107, 125, 125, 125, 125, 140, 140, 144, 144, 174, 174, 175, 175, 183, 183, 188, 188, 210, 210, 213, 213, 223, 223, 228, 228, 238, 238, 240, 240, 247, 247, 249, 249]}, "(ζ, ζ, ζ)": {"ζ = 0": [0, 0, 0, 116, 119, 119, 119, 137, 137, 167, 167, 168, 180, 180, 182, 182, 185, 188, 201, 201, 201, 208, 208, 208, 211, 219, 219, 221, 226, 226, 230, 230, 230, 253, 253, 278], "ζ = 1/4*": [78, 78, 106, 111, 120, 125, 128, 132, 139, 142, 146, 147, 169, 172, 173, 184, 184, 189, 195, 195, 205, 210, 211, 214, 220, 223, 224, 228, 231, 235, 236, 239, 242, 244, 245, 266], "ζ = 1/2": [116, 116, 116, 116, 129, 129, 129, 129, 134, 134, 134, 134, 173, 173, 173, 173, 191, 191, 191, 191, 205, 205, 205, 205, 232, 232, 232, 232, 234, 234, 234, 234, 254, 254, 254, 254]}}, "density_of_states": {"bin_width_cm-1": 20, "percent_of_modes": [0, 0, 1, 2, 4, 6, 12, 8, 10, 11, 15, 20, 9, 2]}, "mean_frequency_cm-1": 183, "mean_frequency_by_element_cm-1": {"Ru": 196, "Te": 162, "Se": 190}, "debye_temperature_of_the_mean_frequency_K": 351, "widest_gap_cm-1": 0, "zero_point_energy_meV_per_atom": 34.0, "vibrational_free_energy_meV_per_atom": {"50 K": 34, "100 K": 31, "200 K": 16, "298 K": -11, "600 K": -134, "1000 K": -357}, "vibrational_entropy_J_per_K_mol_atoms": {"50 K": 1.8, "100 K": 8.4, "200 K": 21.2, "298 K": 30.1, "600 K": 47.0, "1000 K": 59.6}, "isochoric_heat_capacity_J_per_K_mol_atoms": {"50 K": 4.9, "100 K": 14.5, "200 K": 21.5, "298 K": 23.3, "600 K": 24.5, "1000 K": 24.8}, "isochoric_specific_heat_at_298_K_J_per_g_K": 0.227, "mean_on_site_force_constant_N_per_m": {"Ru": 245, "Te": 217, "Se": 177}, "rms_displacement_along_one_axis_at_298_K_Å": {"Ru": 0.055, "Te": 0.058, "Se": 0.061}, "rms_displacement_along_one_axis_at_0_K_Å": {"Ru": 0.031, "Te": 0.03, "Se": 0.035}}, "structure": {"cell": {"a": 6.215}, "sites": [["Ru", "4a", 0.0057, 0.0057, 0.0057], ["Te", "4a", 0.376, 0.376, 0.376], ["Se", "4a", 0.6217, 0.6217, 0.6217]], "relaxed_in": "r²SCAN", "starting_structure": "a calculated one from the Materials Project"}, "ground_state": {"method": "r²SCAN", "program": "dft", "energy_above_hull_meV_per_atom": 16, "magnetic_order": "none"}, "notes_on_the_results": {"notes": ["The zone's boundary is listed only where a wave doubles the cell. The softest mode there has 46% of its kinetic energy on Te, 30% on Ru and 24% on Se, and moves the atoms mostly across the wavevector.", "The spectrum has no gap wider than 6 cm⁻¹.", "The remaining notes are on the crystal's structure and ground state.", "Without spin–orbit coupling, a narrow gap in r²SCAN of a compound of Sb, Te, Hg or Tl can be too wide as well as too narrow."]}, "run_times": {"this_property": ["r²SCAN single point (12 atoms, 256 k-points): 22 s on 4 vCPUs (AMD EPYC).", "r²SCAN single point, 27 runs: from 23 s (12 atoms, 256 k-points) to 75 s (24 atoms, 128 k-points) on 16 vCPUs (AMD EPYC), summing to 25 min.", "r²SCAN DFPT permittivity and Born charges with their ground state (12 atoms, 5×5×5 k-mesh, further k-points of its own for the field's response): 27 s on 16 vCPUs (AMD EPYC).", "phonopy, phonon spectrum and thermal properties from given force constants (12 atoms): 3 s on 4 vCPUs (AMD EPYC).", "phonopy, phonon density of states from given force constants (12 atoms): 2 s on 4 vCPUs (AMD EPYC).", "phonopy, phonon dispersion from given force constants (12 atoms): 2 s on 4 vCPUs (AMD EPYC).", "Together these used 6.7 vCPU-hours."]}}